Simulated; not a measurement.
{"formula": "Mg3ZnO4", "space_group": "Pm-3m", "property": "point defect", "of": {"defect": "Li on Mg's site"}, "method": {"name": "r²SCAN supercell at one k-point, searched from several starting structures in PBEsol, relaxed in VASP, given its energies by single points in our DFT code, corrected for its size, and set against HSE06's band edges", "program": "VASP 6.6.1 for the supercells' structures, with our DFT code for their energies, our DFT code for the band edges and the permittivity, and pydefect 0.10.1 for the correction", "known_error": "Twenty-four acceptors' levels were 0.26 eV from measured ones on average, and mostly too deep; formation energies were 0.5 eV off for Schottky and Frenkel pairs, nearly all in halides, and a like calculation of neutral oxygen vacancies was 0.8 eV off. All those tests but the oxygen vacancies' had VASP's energies for the supercells, and not our DFT code's. The cells weren't relaxed again in our DFT code, which would usually change the energies only slightly."}, "notes": ["Charges from +1 to −1 were calculated, in a supercell of 96 atoms whose images lie 10.3 Å apart. There, at one mean-value k-point, away from Γ, VASP relaxed nine defect structures with PBEsol, and then, with r²SCAN, the best at each charge that the defect held. A relaxation stops, often at its first step in the second functional, once it is predicted to gain under 4 meV more in the first or 8 meV in the second, and that gain is counted. One that runs out of steps may have up to 50 meV left. The size correction (after Kumagai and Oba) uses a static permittivity of 12.3.", "The remaining notes are on the crystal's structure and ground state.", "The gap in r²SCAN is typically 20 to 30% too narrow, by our tests."], "caution": "Some of these results are doubtful; see the notes after them.", "values": {"host_band_gap_eV": 4.2, "stable_charges": [0, -1], "transition_levels": [{"charges": "0/-1", "above_valence_band_eV": 0.09, "below_conduction_band_eV": 4.12, "kind": "shallow acceptor"}], "formation_energy_with_fermi_level_at_valence_band_top_eV": {"0": 1.38, "-1": 1.47}, "formation_energy_with_fermi_level_in_mid_gap_eV": -0.63, "growth_for_these_energies": {"favours_the_defect": "most", "chemical_potentials_from_elements_at_0_K_eV": {"Li": -2.47, "Mg": -4.85}, "in_equilibrium_with": ["the phases into which the crystal would decompose, in its place", "O₂ gas at 1000 K and 1 bar", "solid MgO from the Materials Project", "solid ZnO from the Materials Project", "solid Li₁₀Zn₄O₉ from the Materials Project"]}}, "structure": {"cell": {"a": 4.223}, "sites": [["Mg", "3c", 0, 0.5, 0.5], ["Zn", "1a", 0, 0, 0], ["O", "1b", 0.5, 0.5, 0.5], ["O", "3d", 0.5, 0, 0]], "relaxed_in": "r²SCAN", "starting_structure": "a calculated one from the Materials Project"}, "ground_state": {"method": "r²SCAN", "program": "our DFT code", "energy_above_hull_meV_per_atom": 22, "magnetic_order": "none"}, "notes_on_the_results": {"notes": ["Aligned by the mean electrostatic potential, HSE06's valence-band top lies 0.97 eV below r²SCAN's, and its conduction-band bottom 0.21 eV above r²SCAN's, whose gap is 3.02 eV with the supercell's settings. Unless it is said below, a deep level stays put while those edges move, so its depth changes by that edge's shift.", "The formation energies and levels are from single points in our DFT code with r²SCAN, at the same k-point, on the structures that VASP relaxed: the perfect cell's and the defect's at charges of +1 and −1. The elements' energies are our DFT code's too, as the chemical potentials are. The structures, the spins, the orbitals that decide which states count and the band masses are VASP's. So are r²SCAN's own gap and band edges above.", "The level (0/−1) is shallow: no deeper state of its hole was found by a search that began in PBEsol, and a hydrogen-like model with a calculated band mass of 0.95 free-electron masses binds it by roughly 0.085 eV.", "At a charge of −1, it has 6 O at 2.15 to 2.19 Å, where Mg had 6 O at 2.11 Å.", "These energies put the crystal 22 meV per atom above its competing phases of other formulas, which is within the functional's error, so it is taken as level with them, which narrows the chemical potentials' range or fixes them.", "With the Fermi level at the valence-band top, the formation energy is 3.04 eV at a charge of +1. By these runs that charge is never stable, and in a larger cell the defect may not keep it.", "O₂ is taken as no richer than at 1000 K and 1 bar, and all else is at 0 K. With the Fermi level less than 2.73 eV below the conduction-band bottom its energy is below zero, so it would form until it had pushed the Fermi level back.", "Only the nearest neighbours are listed, so longer bonds may be left out. HSE06 often makes so wide a gap too narrow, by a few tenths of an eV or, in the widest, by over 2 eV, so levels may lie further from one edge or both than is given, and one just inside the true gap may be missed. The edges' error also passes into the formation energies of charged states, and of those with a shallow or localised carrier."]}, "run_times": {"this_property": ["Our DFT code, r²SCAN single point, 4 runs: from 4 s (8 atoms, 128 k-points) to 26 s (96 atoms, 1 k-point, charged cell) on 4 vCPUs, summing to 58 s.", "Our DFT code, HSE06 single point with band energies (8 atoms, 5×5×5 k-mesh, bands at 1 k-point): 11 s on 16 vCPUs (AMD EPYC).", "Our DFT code, r²SCAN single point with band energies (8 atoms, 256 k-points, bands at 4 k-points): 3 s on 4 vCPUs (Intel Xeon 6975P-C).", "Our DFT code, r²SCAN DFPT Γ-point phonons, permittivity and Born charges with their ground state (8 atoms, 128 k-points, further k-points of its own for the field's response): 25 s on 4 vCPUs (Intel Xeon 6975P-C).", "pydefect, finite-size charge corrections, 12 runs: 2 to 4 s each on 4 vCPUs, summing to 32 s.", "Its runs, timed or not, include those on the perfect crystal, and any on an element, but not those behind its hull of competing phases."]}}